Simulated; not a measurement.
{"formula": "KTcCl3", "space_group": "C2/c", "property": "relaxed structure and formation energy", "method": {"name": "r²SCAN+rVV10", "program": "dft", "known_error": "On compounds with a large volume per atom in our tests, it missed measured formation enthalpies by 0.06 eV per atom and volumes by 1.7% on average. Its competing phases and elements may have used any of our builds. Put on one zero, their energies agreed within 0.13 meV per atom in nine of ten, but about one magnetic run in fifty ended in another state."}, "notes": ["The hull is built from a list of measured and predicted phases of these elements, in the same method. Most of those were relaxed by a learned potential and then loosely by DFT, which in a few left the potential's cell as it was.", "In our tests the cohesive energies of 22 transition metals missed by 0.4 eV per atom on average, and a compound carries its elements' errors in proportion.", "The density takes Tc's mass number as 98.", "A label such as Cl1 counts that element's sites, in the structure's order.", "The formation energy is relative to bcc K, hcp Tc and Cl₂ molecules.", "Technetium has no stable isotope, so this crystal is radioactive.", "The gap of a halide in r²SCAN+rVV10 is typically 25 to 35% too narrow, by our tests."], "values": {"formation_energy_eV_per_atom": -1.484, "energy_above_hull_meV_per_atom": 57, "cohesive_energy_eV_per_atom": 3.79, "band_gap_eV": 2.06, "gap_is_direct": false, "least_direct_gap_eV": 2.07, "density_g_per_cm3": 3.29, "volume_Å3_per_atom": 24.57, "magnetic_order": "none", "dimensions_of_bonding": 3, "is_polar": false, "nearest_neighbours_Å": {"Tc–Tc": 2.04, "Tc–Cl": 2.4, "K–Cl": 3.06}, "neighbours": {"K": "9 Cl at 3.06 to 3.68 Å [1 more Cl at 4.37 Å]", "Tc": "1 Tc at 2.04 Å and 4 Cl at 2.40 to 2.43 Å [TcCl₄, all to one side, with angles of 84 to 156°]", "Cl1": "2 Tc at 2.42 and 2.43 Å (96° apart) and 2 K at 3.17 and 3.47 Å", "Cl2": "1 Tc at 2.40 Å and 3 K (1 at 3.06, 1 at 3.15 and 1 at 3.68 Å)", "Cl3": "1 Tc at 2.41 Å and 4 K at 3.21 to 3.41 Å"}, "lowest_mixture_of_other_formulas": [{"formula": "K2TcCl6", "space_group": "Fm-3m", "share_of_atoms": 0.9, "formation_energy_eV_per_atom": -1.712, "structure_is_from": "the Materials Project"}, {"formula": "Tc", "share_of_atoms": 0.1}], "energy_above_that_mixture_meV_per_atom": 57}, "structure": {"cell": {"a": 8.258, "b": 13.81, "c": 8.631, "beta": 93.27}, "sites": [["K", "8f", 0.0433, 0.1658, 0.4901], ["Tc", "8f", 0.0921, 0.4498, 0.1761], ["Cl", "8f", 0.053, 0.3916, 0.5578], ["Cl", "8f", 0.1837, 0.0169, 0.1711], ["Cl", "8f", 0.221, 0.2938, 0.2082]], "relaxed_in": "r²SCAN+rVV10", "before_relaxation": {"source": "a calculated one from the Materials Project", "space_group": "Cc", "cell": {"a": 8.544, "b": 14.302, "c": 9.06, "beta": 97.09}, "sites": [["K", "4a", 0, 0.1663, 0], ["K", "4a", 0.0576, 0.1674, 0.4971], ["Tc", "4a", 0.1243, 0.4504, 0.1717], ["Tc", "4a", 0.4467, 0.0481, 0.8128], ["Cl", "4a", 0.09, 0.3981, 0.5471], ["Cl", "4a", 0.2207, 0.0137, 0.1606], ["Cl", "4a", 0.2456, 0.2974, 0.2079], ["Cl", "4a", 0.3196, 0.1997, 0.7826], ["Cl", "4a", 0.3561, 0.4881, 0.8157], ["Cl", "4a", 0.4847, 0.1036, 0.4365]]}}, "notes_on_the_results": {"notes": ["DFT reaches this structure both by itself and after a learned potential has taken the relaxation's first steps. No distortion of lower symmetry was looked for, except any that an order of spins or orbitals brings, so the crystal may be unstable against one.", "The crystal's relaxation began in space group Cc with 20 atoms in the primitive cell, and ended within 0.03 Å of the higher symmetry of space group C2/c.", "Through its 4 Cl, Tc shares an edge with 1 Tc. That count leaves out K.", "Another structure of this formula, one from the Materials Project in space group Cc, is level with the crystal, and has nearly the same volume.", "No moments survive from a start with parallel spins.", "The band gap is indirect, from Γ to the zone-boundary point k = (0.5, 0.5, 0). The least direct gap lies at Γ. Here k is in the reciprocal axes of the conventional cell."]}, "run_times": {"relaxation_and_ground_state": ["The learned potential PET-MAD, first guess at the structure, which DFT may not use (20 atoms): 10 s on 4 vCPUs (Intel Xeon).", "r²SCAN+rVV10 single point, 2 runs (20 atoms, spin-polarised): 16 s (16 k-points) and 20 s (3×3×3 k-mesh) on 16 vCPUs (AMD EPYC).", "r²SCAN+rVV10 relaxation, 4 runs (20 atoms): from 9 s (18 k-points, 2 steps) to 20 s (96 k-points, 2 steps) on 16 vCPUs (AMD EPYC), summing to 61 s.", "r²SCAN+rVV10 single point with band energies, 2 runs (20 atoms, 3×3×3 k-mesh): 19 s (bands at 41 k-points) and 29 s (bands at 75 k-points) on 16 vCPUs (AMD EPYC).", "Together these used 39 vCPU-minutes."]}}